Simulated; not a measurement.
{"material": "amorphous SiO₂/largely crystalline HfO₂ with an oxide layer of 50% Dy and 50% Gd", "family": "dipole layers between amorphous silica and largely crystalline hafnia", "design": {"dopant": "Dy", "codopant": "Gd", "share": 50}, "added_cations_1e14_per_cm2": {"Dy": 3.63, "Gd": 3.63}, "method": "Learned potentials made this structure. NEP89 quenched the two films, and PET-MAD relaxed them, and then, with every mass set to 25 u, melted the middle of the stack at 5000 K, held it at 3200 K for 4.5 ps, cooled it to 1400 K in 9 ps and then to 100 K, and relaxed it. r²SCAN in VASP at 420 eV (PAW, Γ point, dipole correction) then relaxed it for up to 12 steps, towards 0.12 eV/Å. Atoms tagged 0 stayed where the potentials put them, and those tagged 2 moved as one body. A threshold shift is the vacuum step of a blank, which is the same stack with a layer of HfO₂, less this stack's. The learned potential is poor for open 4f shells, so it melted Y in place of Dy, and only the DFT relaxation tells the two apart. There Dy is trivalent, with its 4f electrons held in the core, so their levels are left out of the gap. The learned potential is poor for open 4f shells, so it melted Y in place of Gd, and only the DFT relaxation tells the two apart. There Gd is trivalent, with its 4f electrons held in the core, so their levels are left out of the gap. Our DFT code has no PAW file of Eu, Gd or Yb with 4f in the core, so VASP calculated these cells. The undoped ones are our DFT code's.", "check_against_measurements": "This method missed its check: for six elements, differences between mean shifts were 0.32 V off, where 0.25 was allowed and predicting no change gives 0.44. That supports a large change's direction, and not its size. The other quantities are unchecked. Measured with Dy alone, in other stacks: about −0.25 V from a 1 nm cap, of which an unknown share reached the interface (Van Elshocht et al., Journal of Vacuum Science and Technology B 27, 209, 2009). Measured with Gd alone, in other stacks: about −0.35 V from a cap of unknown dose, though +0.11 V without the gate's silicon overlayer (Caraveo-Frescas et al., Applied Physics Letters, 2012).", "limits": "There is no silicon channel, gate metal or fixed charge, and the layer was put at the interface by hand. The potentials have no explicit long-range electrostatics. PET-MAD's energies favour large dipoles more than r²SCAN's do, so it probably exaggerates differences between layers. The slab's free faces can set its gap. The melt's height is fixed by an assumed volume for each oxide, which the added thickness mostly repeats.", "note": "This is one small glass. Its step scatters from glass to glass by 0.6 to 1.2 V, depending on the layer, so only the mean of many is a prediction. A state's shares are of its weight inside VASP's PAW spheres, and another division would give other shares.", "caution": "Some of these results are doubtful; see the notes after them.", "zero_of_the_shifts": "The blank only adds HfO₂ to HfO₂, which should shift nothing, yet its vacuum step lies 0.26 ± 0.05 V from that of the stack with no layer, for an unknown cause. So the zero of these shifts is unsure by about that much, and those from the blank were mostly more negative than the measured ones.", "threshold_shift_of_all_cells_V": {"mean": -0.397, "standard_error": 0.07, "cells": 128, "mean_from_the_stack_with_no_layer": -0.133}, "r2SCAN": {"vacuum_step_hafnia_less_silica_eV": -2.519, "slab_gap_eV": 3.532, "highest_filled_state_shares": {"Si": 0.01, "O": 0.96, "Hf": 0.01, "Dy": 0.0, "Gd": 0.03}, "lowest_empty_state_shares": {"Si": 0.0, "O": 0.14, "Hf": 0.86, "Dy": 0.0, "Gd": 0.0}, "threshold_shift_V": 1.011, "largest_force_left_eV_per_angstrom": 1.017, "dopants": {"Dy": {"effective_coordination_number": 5.83, "oxygen_bond_angstrom": 2.296, "share_of_its_oxygens_on_Si": 0.5, "share_of_its_oxygens_on_Hf": 0.64}, "Gd": {"effective_coordination_number": 5.25, "oxygen_bond_angstrom": 2.299, "share_of_its_oxygens_on_Si": 0.61, "share_of_its_oxygens_on_Hf": 0.39}}, "Si_O_Si_bridges": 39, "oxygens_on_one_Si": 18, "O_O_bonds": 0}, "structure_from_the_learned_potentials": {"cell_angstrom": [10.5, 10.5, 29.0], "elements": "Si O O O O O O Si O Si O O Si O Si Si O O O O O O O Si O Si Si Si O Si O O Si O Si O O O Si Si O O O O O O Si Si O O O O O O Si Si O O O O O Si Si O O O O Si O Si O Si O Hf Hf O Hf Hf Hf O O Hf Hf O O Hf Hf O Hf O O O O O O O Hf O Hf Hf O O O Hf O O O O O O Hf O O Hf O O O Hf O O O Hf O O O Hf O Hf O O O O O O O Hf Hf O Hf Hf O O O O O O O O Dy Dy O Gd Gd O O Gd O O O O Dy Gd Dy O", "tags": "00010101010100010110011010101001110000010110100111100011001011001011111012222121222122121121212221111221221122111111122222211221112121211221211111111111111111111111", "positions_angstrom": [[4.192, 7.309, 6.185], [10.113, 2.678, 6.861], [5.676, 0.878, 5.063], [4.166, 4.691, 12.043], [7.445, 2.252, 6.568], [5.135, 7.635, 12.712], [2.158, 2.069, 6.339], [5.828, 8.635, 11.616], [2.629, 6.923, 5.957], [1.656, 2.246, 12.573], [1.363, 6.406, 8.285], [2.369, 5.54, 10.503], [7.486, 5.762, 8.519], [6.693, 7.176, 8.406], [5.198, 10.013, 5.882], [8.472, 0.317, 9.707], [8.448, 8.192, 6.318], [7.673, 4.978, 9.909], [2.17, 8.074, 13.081], [10.499, 6.681, 5.918], [5.989, 3.708, 5.195], [3.864, 3.385, 9.79], [0.661, 7.367, 10.977], [3.377, 1.341, 7.135], [0.042, 6.683, 13.676], [1.363, 6.176, 6.658], [9.843, 0.109, 12.33], [5.959, 2.256, 5.945], [2.951, 1.815, 13.539], [1.162, 3.162, 7.021], [6.44, 9.789, 6.903], [7.607, 8.037, 14.378], [0.997, 6.16, 9.9], [9.74, 0.132, 10.704], [8.837, 1.728, 7.165], [5.156, 6.067, 5.825], [8.263, 9.516, 8.721], [6.666, 4.734, 7.565], [5.213, 7.354, 9.023], [8.929, 4.702, 10.92], [4.788, 8.552, 5.279], [2.996, 5.673, 15.404], [4.824, 5.923, 9.724], [4.737, 2.256, 7.045], [7.168, 0.662, 10.594], [1.644, 3.34, 8.576], [6.424, 5.077, 5.971], [6.929, 0.788, 12.197], [8.374, 0.486, 12.927], [2.638, 2.082, 16.754], [9.201, 3.374, 11.753], [8.926, 6.031, 7.836], [8.643, 1.626, 8.773], [3.774, 10.405, 6.551], [1.716, 5.618, 16.362], [9.583, 0.323, 16.835], [4.245, 7.67, 7.782], [7.83, 5.786, 5.47], [5.103, 8.538, 10.144], [1.404, 4.589, 6.334], [8.593, 5.706, 12.189], [0.658, 7.783, 12.598], [8.938, 6.659, 6.325], [8.978, 0.225, 6.553], [0.51, 1.104, 12.939], [2.813, 1.052, 8.632], [10.259, 5.144, 10.07], [2.567, 2.414, 9.548], [1.983, 2.027, 10.99], [3.841, 4.864, 10.471], [7.273, 7.95, 11.531], [8.029, 9.513, 7.111], [4.213, 1.443, 19.177], [9.602, 1.469, 23.511], [4.354, 9.302, 22.41], [0.855, 7.864, 23.934], [6.103, 1.467, 23.511], [4.306, 8.454, 18.198], [9.602, 6.718, 23.509], [6.141, 9.572, 18.186], [2.604, 8.186, 22.117], [7.852, 9.305, 22.413], [2.603, 6.715, 23.506], [4.291, 4.581, 20.209], [0.85, 5.423, 23.876], [0.853, 4.052, 22.408], [9.626, 5.613, 19.79], [7.848, 5.425, 23.883], [2.614, 0.36, 19.773], [0.83, 9.525, 20.267], [7.854, 2.618, 23.937], [9.996, 9.772, 18.076], [6.103, 2.938, 22.121], [0.374, 0.802, 16.015], [7.854, 7.867, 23.937], [4.352, 7.864, 23.935], [7.851, 4.055, 22.411], [1.084, 7.127, 16.721], [7.085, 6.655, 13.122], [6.122, 0.447, 19.688], [5.596, 5.495, 14.049], [2.603, 2.935, 22.116], [4.351, 2.614, 23.935], [0.955, 8.132, 18.573], [7.848, 0.176, 23.885], [9.591, 0.216, 21.926], [6.512, 4.499, 18.091], [5.186, 3.451, 15.86], [0.855, 2.614, 23.935], [2.598, 0.211, 21.924], [2.433, 5.426, 19.791], [8.128, 5.438, 14.967], [9.482, 4.263, 18.28], [4.637, 2.017, 17.066], [4.758, 7.886, 16.377], [2.523, 9.646, 18.126], [10.256, 9.127, 12.814], [0.853, 9.302, 22.409], [9.602, 8.19, 22.122], [6.098, 0.215, 21.925], [0.85, 0.173, 23.878], [4.353, 4.053, 22.408], [2.6, 5.461, 21.924], [7.951, 1.554, 20.047], [0.808, 6.754, 20.037], [6.103, 6.716, 23.51], [6.097, 5.464, 21.924], [6.132, 5.414, 19.849], [2.088, 4.843, 17.828], [7.381, 7.448, 16.859], [4.353, 0.173, 23.881], [7.92, 9.555, 20.163], [6.104, 8.189, 22.122], [0.947, 1.51, 19.44], [9.59, 5.465, 21.924], [7.887, 3.036, 18.612], [9.71, 0.453, 19.812], [9.602, 2.94, 22.122], [2.603, 1.466, 23.508], [7.628, 8.043, 18.752], [4.352, 5.422, 23.88], [9.529, 7.24, 18.366], [7.816, 4.171, 20.315], [0.835, 4.258, 20.278], [6.431, 1.718, 18.039], [5.668, 7.13, 18.987], [6.294, 2.113, 12.802], [2.902, 7.193, 18.88], [6.398, 9.301, 15.692], [0.758, 2.983, 17.556], [8.326, 10.213, 16.114], [6.013, 5.65, 16.154], [2.415, 0.538, 15.235], [0.486, 4.652, 15.847], [4.379, 9.591, 20.219], [4.825, 3.293, 13.648], [1.293, 3.727, 13.016], [4.611, 0.43, 15.889], [9.288, 1.648, 17.815], [7.841, 6.634, 20.136], [9.267, 7.083, 15.689], [9.873, 4.499, 13.647], [3.486, 6.412, 13.399], [5.833, 10.07, 12.425]]}, "structure_after_r2SCAN": {"cell_angstrom": [10.5, 10.5, 29.0], "elements": "Si O O O O O O Si O Si O O Si O Si Si O O O O O O O Si O Si Si Si O Si O O Si O Si O O O Si Si O O O O O O Si Si O O O O O O Si Si O O O O O Si Si O O O O Si O Si O Si O Hf Hf O Hf Hf Hf O O Hf Hf O O Hf Hf O Hf O O O O O O O Hf O Hf Hf O O O Hf O O O O O O Hf O O Hf O O O Hf O O O Hf O O O Hf O Hf O O O O O O O Hf Hf O Hf Hf O O O O O O O O Dy Dy O Gd Gd O O Gd O O O O Dy Gd Dy O", "tags": "00010101010100010110011010101001110000010110100111100011001011001011111012222121222122121121212221111221221122111111122222211221112121211221211111111111111111111111", "positions_angstrom": [[4.192, 7.309, 6.185], [10.113, 2.678, 6.861], [5.676, 0.878, 5.063], [4.232, 4.852, 12.06], [7.445, 2.252, 6.568], [5.235, 7.527, 12.74], [2.158, 2.069, 6.339], [5.82, 8.526, 11.576], [2.629, 6.923, 5.957], [1.77, 1.78, 12.442], [1.363, 6.406, 8.285], [2.345, 5.386, 10.435], [7.486, 5.762, 8.519], [6.693, 7.176, 8.406], [5.198, 10.013, 5.882], [8.48, 0.308, 9.699], [8.448, 8.192, 6.318], [7.678, 4.973, 9.923], [2.284, 8.083, 13.465], [10.499, 6.681, 5.918], [5.989, 3.708, 5.195], [3.812, 3.29, 10.009], [0.992, 7.425, 10.989], [3.377, 1.341, 7.135], [0.344, 6.388, 13.483], [1.363, 6.176, 6.658], [9.812, -0.051, 12.323], [5.959, 2.256, 5.945], [3.018, 1.107, 13.254], [1.162, 3.162, 7.021], [6.44, 9.789, 6.903], [7.853, 7.299, 13.98], [1.081, 6.184, 9.878], [9.711, 0.022, 10.709], [8.837, 1.728, 7.165], [5.156, 6.067, 5.825], [8.263, 9.516, 8.721], [6.666, 4.734, 7.565], [5.213, 7.354, 9.023], [9.028, 4.569, 10.769], [4.788, 8.552, 5.279], [3.289, 4.637, 15.031], [4.82, 5.885, 9.675], [4.737, 2.256, 7.045], [7.175, 0.612, 10.592], [1.644, 3.34, 8.576], [6.424, 5.077, 5.971], [6.902, 0.706, 12.188], [8.337, 0.308, 12.95], [3.035, 0.99, 16.597], [9.424, 3.136, 11.357], [8.926, 6.031, 7.836], [8.643, 1.626, 8.773], [3.774, 10.405, 6.551], [2.01, 4.499, 15.99], [10.041, -0.753, 16.375], [4.245, 7.67, 7.782], [7.83, 5.786, 5.47], [5.012, 8.505, 10.165], [1.404, 4.589, 6.334], [8.734, 5.367, 12.182], [0.868, 7.68, 12.621], [8.938, 6.659, 6.325], [8.978, 0.225, 6.553], [0.368, 1.065, 12.908], [2.813, 1.052, 8.632], [10.262, 5.288, 10.016], [2.523, 2.366, 9.558], [1.842, 1.662, 10.828], [3.847, 4.864, 10.507], [7.2, 7.774, 11.276], [8.029, 9.513, 7.111], [4.607, 0.395, 18.868], [9.907, 0.351, 23.016], [4.659, 8.184, 21.916], [1.16, 6.745, 23.44], [6.408, 0.349, 23.017], [4.565, 7.397, 17.779], [9.907, 5.6, 23.015], [6.386, 8.492, 17.785], [2.909, 7.068, 21.623], [8.156, 8.187, 21.919], [2.908, 5.597, 23.012], [4.582, 3.47, 19.743], [1.154, 4.305, 23.382], [1.158, 2.934, 21.914], [9.912, 4.524, 19.308], [8.153, 4.307, 23.389], [2.946, -0.675, 19.294], [1.144, 8.408, 19.819], [8.159, 1.499, 23.443], [10.452, 8.689, 17.596], [6.408, 1.82, 21.627], [0.802, -0.203, 15.58], [8.159, 6.749, 23.443], [4.657, 6.746, 23.441], [8.156, 2.937, 21.917], [1.348, 5.99, 16.335], [7.061, 6.247, 12.634], [6.419, -0.609, 19.238], [5.876, 5.124, 13.891], [2.908, 1.817, 21.622], [4.656, 1.496, 23.441], [1.271, 7.047, 18.141], [8.153, -0.942, 23.391], [9.896, -0.902, 21.432], [6.816, 3.255, 17.69], [5.375, 2.668, 15.517], [1.16, 1.496, 23.44], [2.903, -0.907, 21.43], [2.727, 4.342, 19.336], [8.756, 4.613, 14.99], [9.794, 3.156, 17.845], [5.014, 1.167, 16.684], [4.726, 7.258, 15.801], [2.83, 8.577, 17.712], [10.371, 8.983, 12.771], [1.158, 8.184, 21.915], [9.906, 7.072, 21.628], [6.403, -0.903, 21.431], [1.154, -0.945, 23.384], [4.658, 2.935, 21.914], [2.904, 4.343, 21.43], [8.287, 0.421, 19.611], [1.089, 5.634, 19.559], [6.408, 5.597, 23.016], [6.402, 4.346, 21.429], [6.418, 4.26, 19.36], [2.406, 3.741, 17.429], [7.57, 6.648, 16.414], [4.658, -0.946, 23.387], [8.243, 8.428, 19.697], [6.409, 7.07, 21.628], [1.246, 0.406, 19.068], [9.895, 4.347, 21.43], [8.249, 1.884, 18.197], [10.051, -0.674, 19.354], [9.907, 1.822, 21.628], [2.908, 0.348, 23.014], [7.862, 6.95, 18.343], [4.657, 4.304, 23.386], [9.768, 6.23, 17.951], [8.121, 3.049, 19.858], [1.136, 3.173, 19.825], [6.791, 0.587, 17.573], [5.937, 5.912, 18.341], [6.203, 2.032, 12.684], [3.2, 6.115, 18.447], [6.656, 8.519, 15.33], [1.1, 1.856, 17.074], [8.823, 9.036, 15.672], [6.747, 4.611, 15.788], [2.898, -0.493, 14.735], [0.929, 3.412, 15.419], [4.662, 8.471, 19.748], [4.491, 3.09, 13.494], [1.806, 3.323, 12.839], [5.048, -0.361, 15.458], [9.634, 0.51, 17.373], [8.082, 5.484, 19.646], [9.529, 6.587, 15.341], [10.204, 3.932, 13.354], [3.778, 6.313, 13.797], [5.897, 9.916, 12.411]]}, "notes_on_the_results": {"known_limit": "Where our DFT code holds a lanthanide's 4f shell in the core, it uses pslibrary's PAW files with an added f projector. That projector was set by agreement with VASP, so a repeat in VASP isn't wholly independent. "}, "run_times": ["melt and quench of 2 cells with the learned potential PET-MAD, 64 runs (164 atoms): 2,118 to 5,476 s each on 4 vCPUs (AMD EPYC, Intel Xeon).", "r²SCAN relaxation in VASP, 128 runs (164 atoms): 1,031 to 5,583 s each on 16 vCPUs (AMD EPYC, Intel Xeon).", "HSE06 single point in VASP, 4 runs (164 atoms): 1,487 to 2,239 s each on 16 vCPUs (AMD EPYC)."]}